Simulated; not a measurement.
{"formula": "Ag2In2Ga", "space_group": "C2/m", "property": "relaxed structure and formation energy", "method": {"name": "r²SCAN", "program": "dft", "known_error": "On alloys and other crystals with few anions or none in our tests, it missed measured formation enthalpies by 0.05 eV per atom and volumes by 1.5% on average. Its competing phases and elements may have used any of our builds. Put on one zero, their energies agreed within 0.13 meV per atom in nine of ten, but about one magnetic run in fifty ended in another state."}, "notes": ["The hull is built from a list of measured and predicted phases of these elements, in the same method. Most of those were relaxed by a learned potential and then loosely by DFT, which in a few left the potential's cell as it was.", "In our tests the cohesive energies of 22 transition metals missed by 0.4 eV per atom on average, and a compound carries its elements' errors in proportion.", "The states at the Fermi level are averaged over about 0.1 eV.", "The formation energy is relative to fcc Ag, tetragonal In and α-Ga.", "Our list of phases has no other structure of this formula, so none was compared."], "caution": "Some of these results are doubtful; see the notes after them.", "values": {"formation_energy_eV_per_atom": 0.054, "energy_above_hull_meV_per_atom": 103, "cohesive_energy_eV_per_atom": 2.62, "band_gap_eV": 0.0, "states_at_fermi_level_per_eV_per_atom": 0.33, "unenhanced_sommerfeld_coefficient_mJ_per_K2_per_mol_of_atoms": 0.78, "density_g_per_cm3": 8.03, "volume_Å3_per_atom": 21.31, "magnetic_order": "none", "dimensions_of_bonding": 3, "is_polar": false, "nearest_neighbours_Å": {"Ag–Ga": 2.65, "Ag–In": 2.97}, "neighbours": {"Ag": "2 Ga at 2.65 Å, 2 Ag at 2.70 and 2.80 Å and 6 In (2 at 2.97, 2 at 3.09 and 2 at 3.23 Å)", "In": "6 Ag (2 at 2.97, 2 at 3.09 and 2 at 3.23 Å), 3 Ga (1 at 3.08 and 2 at 3.21 Å) and 3 In (1 at 3.32 and 2 at 3.40 Å)", "Ga": "4 Ag at 2.65 Å and 6 In (2 at 3.08 and 4 at 3.21 Å)"}, "lowest_mixture_of_other_formulas": [{"formula": "AgIn2", "space_group": "Fm-3m", "share_of_atoms": 0.48, "formation_energy_eV_per_atom": -0.066, "structure_is_by_analogy": true}, {"formula": "Ag3In", "space_group": "Pmmn", "share_of_atoms": 0.32, "formation_energy_eV_per_atom": -0.054, "structure_is_by_analogy": true}, {"formula": "Ga", "share_of_atoms": 0.2}], "energy_above_that_mixture_meV_per_atom": 103}, "structure": {"cell": {"a": 9.044, "b": 5.504, "c": 4.491, "beta": 107.59}, "sites": [["Ag", "4g", 0, 0.2543, 0], ["In", "4i", 0.3086, 0, 0.3441], ["Ga", "2c", 0, 0, 0.5]], "relaxed_in": "r²SCAN", "before_relaxation": {"source": "a calculated one from the Alexandria database", "space_group": "C2/m", "cell": {"a": 9.363, "b": 5.641, "c": 4.519, "beta": 112.87}, "sites": [["Ag", "4g", 0, 0.2562, 0], ["In", "4i", 0.3075, 0, 0.3249], ["Ga", "2c", 0, 0, 0.5]]}}, "notes_on_the_results": {"notes": ["DFT reaches this structure both by itself and after a learned potential has taken the relaxation's first steps. No distortion of lower symmetry was looked for, except any that an order of spins or orbitals brings, so the crystal may be unstable against one.", "In a separate calculation of its elastic constants at 0 K, a strain lowered the structure's energy, so it came out mechanically unstable. These values are for it undistorted.", "The AgIn₂ in the mixture lies 19 meV per atom below a measured form, which is in space group I4/mcm (COD 1509415).", "No lower state came from starting with parallel spins."]}, "run_times": {"relaxation_and_ground_state": ["The learned potential PET-MAD, first guess at the structure, which DFT may not use (5 atoms): 15 s on 4 vCPUs (Intel Xeon).", "r²SCAN single point, 6 runs (5 atoms): from 12 s (336 k-points, light settings) to 29 s (900 k-points) on 4 vCPUs (Intel Xeon), summing to 1.9 min.", "r²SCAN relaxation, 4 runs (5 atoms): from 11 s (392 k-points, 8 steps) to 22 s (392 k-points, 10 steps) on 16 vCPUs, summing to 70 s.", "r²SCAN relaxation, 2 runs (5 atoms): 20 s (135 k-points, 5 steps) and 20 s (150 k-points, 6 steps) on 4 vCPUs (Intel Xeon).", "r²SCAN single point with band energies (5 atoms, 448 k-points, bands at 609 k-points): 10 s on 16 vCPUs (AMD EPYC).", "Together these used 32 vCPU-minutes."]}}